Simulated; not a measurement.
{"formula": "Ag5PdTe6", "space_group": "C2/m", "property": "relaxed structure and formation energy", "method": {"name": "r²SCAN+rVV10", "program": "dft"}, "notes": ["A learned potential took the relaxation's first steps, and DFT finished it. No distortion of lower symmetry was looked for, except any that an order of spins or orbitals brings, so the crystal may be unstable against one.", "The values with spin–orbit coupling rest on a further run, with no atom moved. All the others leave it out.", "The hull is built from a list of measured and predicted phases of these elements, in the same method. Most of those were relaxed by a learned potential and then loosely by DFT, which in a few left the potential's cell as it was.", "In our tests the cohesive energies of 22 transition metals missed by 0.4 eV per atom on average, and a compound carries its elements' errors in proportion.", "The states at the Fermi level are averaged over about 0.1 eV.", "A label such as Ag1 counts that element's sites, in the structure's order.", "The formation energy is relative to fcc Ag, fcc Pd (ferromagnetic in r²SCAN+rVV10, unlike the real metal; the moments lower that metal by about 10 meV per Pd atom) and trigonal Te.", "Our list of phases has no other structure of this formula, so none was compared."], "structure": {"cell": {"a": 7.054, "b": 12.223, "c": 7.123, "beta": 110.13}, "sites": [["Ag", "2a", 0, 0, 0], ["Ag", "4g", 0, 0.3351, 0], ["Ag", "4h", 0, 0.169, 0.5], ["Pd", "2d", 0, 0.5, 0.5], ["Te", "4i", 0.2584, 0, 0.7222], ["Te", "8j", 0.2318, 0.3414, 0.7486]], "relaxed_in": "r²SCAN+rVV10", "before_relaxation": {"source": "a calculated one from the Alexandria database", "space_group": "C2/m", "cell": {"a": 7.154, "b": 12.457, "c": 7.25, "beta": 111.12}, "sites": [["Ag", "2a", 0, 0, 0], ["Ag", "4g", 0, 0.3381, 0], ["Ag", "4h", 0, 0.1717, 0.5], ["Pd", "2d", 0, 0.5, 0.5], ["Te", "4i", 0.253, 0, 0.7086], ["Te", "8j", 0.2243, 0.3429, 0.7529]]}}, "values": {"formation_energy_eV_per_atom": -0.088, "energy_above_hull_meV_per_atom": 50, "cohesive_energy_eV_per_atom": 3.03, "band_gap_eV": 0.0, "states_at_fermi_level_per_eV_per_atom": 0.49, "unenhanced_sommerfeld_coefficient_mJ_per_K2_per_mol_of_atoms": 1.16, "density_g_per_cm3": 8.13, "volume_Å3_per_atom": 24.03, "magnetic_order": "none", "formation_energy_with_spin_orbit_eV_per_atom": -0.086, "band_gap_with_spin_orbit_eV": 0.0, "states_at_fermi_level_with_spin_orbit_per_eV_per_atom": 0.48, "dimensions_of_bonding": 3, "is_polar": false, "nearest_neighbours_Å": {"Pd–Te": 2.7, "Ag–Te": 2.81}, "neighbours": {"Ag1": "6 Te (4 at 2.87 and 2 at 3.12 Å) [AgTe₆ octahedron, angles 85 to 95°]", "Ag2": "6 Te (2 at 2.81, 2 at 2.93 and 2 at 3.02 Å) [AgTe₆ octahedron, angles 83 to 95°]", "Ag3": "6 Te (2 at 2.85, 2 at 2.87 and 2 at 3.01 Å) [AgTe₆ octahedron, angles 83 to 94°]", "Pd": "6 Te (2 at 2.70 and 4 at 2.75 Å) [PdTe₆ octahedron]", "Te1": "1 Pd at 2.70 Å and 5 Ag (2 at 2.85, 2 at 2.93 and 1 at 3.12 Å)", "Te2": "1 Pd at 2.75 Å and 5 Ag at 2.81 to 3.02 Å"}, "lowest_mixture_of_other_formulas": [{"formula": "Ag2Te", "space_group": "P2_1/c", "share_of_atoms": 0.625, "formation_energy_eV_per_atom": -0.081, "structure_is_from": "the Materials Project"}, {"formula": "PdTe2", "space_group": "P-3m1", "share_of_atoms": 0.25, "formation_energy_eV_per_atom": -0.349, "structure_is_from": "the Materials Project"}, {"formula": "Te", "share_of_atoms": 0.125}], "energy_above_that_mixture_meV_per_atom": 50}, "notes_on_the_results": {"notes": ["Through their 6 Te, Ag1 and Ag2 each share edges with 10 Ag and 2 Pd, and corners with 4 Ag (Ag–Te–Ag 171 to 175°) and 2 Pd. Through its 6 Te, Ag3 shares edges with 9 Ag and 3 Pd, and corners with 6 Ag (Ag–Te–Ag 171 to 175°). Through its 6 Te, Pd shares edges with 12 Ag, and corners with 6 Ag.", "No lower state came from starting with parallel spins."], "on_the_method": {"known_error": "On compounds with a large volume per atom in our tests, it missed measured formation enthalpies by 0.06 eV per atom and volumes by 1.7% on average. Its competing phases and elements may have used any of our builds. Put on one zero, their energies agreed within 0.13 meV per atom in nine of ten, but about one magnetic run in fifty ended in another state."}}, "run_times": {"relaxation_and_ground_state": ["The learned potential PET-MAD, first guess at the structure, which DFT may not use (12 atoms): 15 s on 4 vCPUs (AMD EPYC).", "r²SCAN+rVV10 single point (12 atoms, 32 k-points, spin-polarised): 26 s on 4 vCPUs (AMD EPYC).", "r²SCAN+rVV10 single point, 4 runs (12 atoms): from 8 s (5×5×5 k-mesh, light settings) to 17 s (288 k-points) on 16 vCPUs (AMD EPYC), summing to 51 s.", "r²SCAN+rVV10 relaxation, 2 runs (12 atoms): 24 s (135 k-points, 7 steps) and 36 s (288 k-points, 5 steps) on 16 vCPUs (AMD EPYC).", "r²SCAN+rVV10 single point with band energies (12 atoms, 180 k-points, bands at 222 k-points): 20 s on 16 vCPUs (AMD EPYC).", "r²SCAN+rVV10 single point with density of states (12 atoms, 4×4×4 k-mesh, 8×8×8 k-mesh for the density of states): 14 s on 16 vCPUs (AMD EPYC).", "r²SCAN+rVV10+SOC single point with density of states (12 atoms, 4×4×4 k-mesh, 8×8×8 k-mesh for the density of states): 56 s on 16 vCPUs (AMD EPYC).", "Together these used 56 vCPU-minutes."]}}